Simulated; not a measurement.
{"subject": "Diffusion of one Nb adatom on two layers of pseudomorphic Nb on Mo(110)", "series": ["Adatoms on two layers of pseudomorphic Nb on Mo(110), in which the adatom changes", "Nb adatoms on Mo(110), with a pseudomorphic cap beneath them, in which the cap changes"], "substrate": "The cell has Mo₄₈Nb₃₂ and one adatom, in 10.89 × 10.89 Å at 109°, and is 24.4 Å high. It was cut from the bcc crystal (a = 3.143 Å in r²SCAN+rVV10), with close-packed rows along x, and its lowest 32 atoms are held. The added element's arrangement is a chosen model, begun on the sites that continue the metal's own stacking, and wasn't compared with others, such as mixed, clustered or misfitted ones. The clean slab was relaxed in each semilocal method, also from one random shake, which found nothing lower by over 0.02 eV. No other reconstruction was tried, whatever the real face does.", "method": {"r²SCAN+rVV10": "Plane-wave PAW in the DFT code, with a cutoff of 450 eV (the middle of a smooth one), 3 × 3 k-points centred on Γ, Gaussian smearing of 0.15 eV extrapolated to zero, and a dipole correction. Spin is collinear, with a free moment. Each site and saddle is converged to 0.03 eV/Å on DFT's own forces, and each saddle's DFT curvature along its path is negative or nearly zero, unless a doubt says otherwise. Forces had an SCF tolerance of 1e-6 eV an atom, which is looser than the default. Each energy had the default, and the program's search for lower electronic states.", "PBEsol": "Converged in the same way at its own lattice constant (-0.4%), with a cutoff of 420 eV. Its points began at r²SCAN+rVV10's, and it had no search of its own for other sites or paths.", "RPBE": "Converged in the same way at its own lattice constant (+1.0%), with a cutoff of 420 eV. Its points began at r²SCAN+rVV10's, and it had no search of its own for other sites or paths.", "search": "The learned potential PET-MAD-S v1.6.0 and then PET-OMat-S v1.0.0, corrected to this case's 11 r²SCAN+rVV10 points, proposed the structures. From 6 unlike places it found 2 sites and traced 3 paths between sites, and 2 exchanges with one surface atom, of which DFT followed the lowest if it came within about 0.6 eV of the hops. Every energy here is DFT's, but which sites a saddle joins, and the stability of each point in other directions, rest on that corrected potential. An exchange that DFT didn't follow can still end far below the adatom's lowest site.", "left_out": "The energies have no zero-point or thermal part, and no spin–orbit coupling. The cell is neutral, and the surface has no defects but those named."}, "known_errors": ["No measurement on a strained, capped, alloyed or partly covered metal was compared. Against 87 measured barriers on flat faces, mostly of metals, r²SCAN+rVV10's median error is 26% (0.08 eV), more often too high than too low, which misses our mark of 20%. Between cases that share an adatom or a substrate and differ by over 0.1 eV, it has the right order in 169 of 186 pairs, with a mean error of 47% of the mean difference. The measurements have errors too, and those of different laboratories sometimes differ severalfold. On the 67 that all three have, the median errors are 25% in r²SCAN+rVV10, 26% in PBEsol and 19% in RPBE.", "Against 26 measured adsorption energies of metal atoms, nearly all on metals, r²SCAN+rVV10's median error is 26% (0.53 eV; always guessing the measured median gives 15%), and it binds too strongly in 21. That misses our mark of 10%.", "A harder search from other starts, begun on another potential, was made for 24 random cases of this sort. It changed none of 31 barriers by over 0.03 eV, and 2 more had a value in only one of the searches. Rearranged structures are only met by chance, and it met one over 0.1 eV below the usual search's lowest in 1 of those cases. In one its lowest site was 1.6 eV (20%) higher.", "In 15 random cases on flat metals, two more layers with a finer k-mesh and more vacuum changed barriers by a mean of 0.01 eV (2% of their mean size) and at most 0.03 eV, and adsorption energies by a mean of 0.04 eV (1% or less of their mean size) and at most 0.14 eV. In 1 case the larger cell gave no barrier. In one more the two cells' lowest sites were unlike structures, 2.8 eV apart.", "In 11 random cases on flat metals, a wider cell changed barriers by a mean of 0.01 eV (3% of their mean size) and at most 0.07 eV, and adsorption energies by a mean of 0.04 eV (1% of their mean size) and at most 0.11 eV. In one more the two cells' lowest sites were unlike structures, 1.1 eV apart."], "meanings": "An adsorption energy is from the clean slab and the free atom, and is negative where the atom binds. A barrier for hopping is the highest saddle on the lowest route that was found from the adatom's lowest site to a copy of it, less that site's energy. A structure counts as rearranged, and not as a site, if an atom of the slab has left its place, or if the adatom lies over 2 Å below where it would touch the slab from above (by covalent radii).", "energies_eV": {"barrier for hopping, in the easiest direction": {"r²SCAN+rVV10": 0.173, "PBEsol": 0.189, "RPBE": 0.191}, "adsorption energy": {"r²SCAN+rVV10": -4.93, "PBEsol": -5.683, "RPBE": -4.638}}, "agreement_between_methods": ["The barrier for hopping spans 0.018 eV among these 3 methods, or 10% of their mean size.", "The adsorption energy spans 1.045 eV among these 3 methods, or 21% of their mean size.", "They agree on the sign of each energy that more than one of them gives."], "rates_per_second": {"about": "At 25, 100, 250 and 400 °C, for crossing one copy of that saddle from the site that its barrier counts from, by transition-state theory with no tunnelling or recrossing. Every method takes r²SCAN+rVV10's prefactors, which treat the adatom alone, on a held slab, as a quantum harmonic oscillator. The prefactors haven't been checked against measurements, and an error of 0.1 eV in a barrier changes a rate 49-fold at 25 °C and 5.6-fold at 400 °C.", "hopping, in the easiest direction": {"prefactor": "1.9e12, 1.9e12, 1.9e12, 1.9e12 (from vibrations of 1.5, 2.7 and 5.1 THz at the site, and 2.3 and 4.9 THz across the saddle)", "note": "The barrier is under 3 kT from 400 °C in r²SCAN+rVV10. The motion is then no longer by separate hops, and the rate is only a scale.", "r²SCAN+rVV10": "2.2e9, 8.6e9, 4.0e10, 9.4e10", "PBEsol": "1.2e9, 5.2e9, 2.8e10, 7.1e10", "RPBE": "1.1e9, 4.9e9, 2.7e10, 6.9e10", "fastest_over_slowest": "2, 1.8, 1.5, 1.4"}}, "routes_in_r²SCAN+rVV10": {"barrier for hopping, in the easiest direction": "Routes of this height span the whole plane. On the corrected potential one of them has 1 move, of 2.7 Å, and advances by (0.9, -2.6) Å."}, "sites_and_saddles_in_r²SCAN+rVV10": {"lowest site": {"place": "a long bridge (the lattice's own site)", "nearest_neighbours_A": "2 Nb at 2.57, 1 Nb at 2.95, 1 Nb at 2.96", "height_over_the_clean_slab's_outermost_atom_A": 1.92, "most_displaced_atom_of_the_slab": "Nb, by 0.09 Å", "adatom's_Bader_charge_e": -0.01, "adatom's_Hirshfeld_moment_muB": 1.35, "cell's_moment_muB": 1.59, "change_in_the_work_function_eV": -0.5, "atoms_around_the_adatom_A": "Nb 0.00 0.00 0.00; Nb -0.92 -1.31 -2.01; Nb 0.93 1.31 -2.01; Nb -1.85 1.32 -1.89; Nb 1.86 -1.31 -1.89; Nb -3.67 -1.27 -1.89; Nb 0.03 -3.88 -1.89; Nb -0.02 3.89 -1.89; Nb 3.68 1.27 -1.89"}, "saddle of the hop": {"energy_over_the_lowest_site_eV": 0.173, "place": "a short bridge", "nearest_neighbours_A": "2 Nb at 2.53", "height_over_the_clean_slab's_outermost_atom_A": 1.97, "most_displaced_atom_of_the_slab": "Nb, by 0.13 Å", "adatom's_Bader_charge_e": 0.0, "adatom's_Hirshfeld_moment_muB": 1.67, "cell's_moment_muB": 1.76, "change_in_the_work_function_eV": -0.51, "adatom's_rough_share_of_the_motion_along_the_path": 0.95, "atoms_around_the_adatom_A": "Nb 0.00 0.00 0.00; Nb 1.45 -0.02 -2.07; Nb -1.45 0.02 -2.07; Nb 0.42 2.53 -1.92; Nb -0.42 -2.53 -1.92; Nb 2.32 -2.61 -1.93; Nb -2.32 2.61 -1.93"}}, "clean_surface": {"work_function_eV": {"r²SCAN+rVV10": 4.85, "PBEsol": 4.76, "RPBE": 4.51}, "top_layer's_d_band_centre_from_the_Fermi_level_eV": {"r²SCAN+rVV10": {"Nb": 0.97}}}, "free_atom": {"moment_muB": {"r²SCAN+rVV10": 5.0, "PBEsol": 5.0, "RPBE": 5.0}, "has_fractional_occupations_in": ["PBEsol"]}, "notes_on_the_results": {"doubts": ["The methods give the adatom unlike spins at its lowest site, with 1.3 μB in r²SCAN+rVV10, 0.0 μB in PBEsol and 0.9 μB in RPBE."]}, "run_times": ["r²SCAN+rVV10 relaxation of a bulk metal in the DFT code (1 atoms): 9 s on 8 vCPUs (AMD EPYC).", "r²SCAN+rVV10 relaxation of a clean slab (80 atoms): 696 s on 16 vCPUs (AMD EPYC).", "search for sites and paths on the learned potential PET-MAD-S v1.6.0 (81 atoms): 237 s on 8 vCPUs (AMD EPYC).", "r²SCAN+rVV10 single points that steer the search in the DFT code, 2 runs (81 atoms): 414 to 661 s each on 16 vCPUs (AMD EPYC, AMD EPYC 9755).", "search for sites and paths on the learned potential PET-OMat-S v1.0.0, corrected to the DFT points so far, 2 runs (81 atoms): 286 to 514 s each on 8 vCPUs (AMD EPYC).", "r²SCAN+rVV10 points that settle a minimum, and its search for lower states, in the DFT code (81 atoms): 1,300 s on 16 vCPUs (Intel Xeon).", "r²SCAN+rVV10 points that settle a saddle, and its search for lower states, in the DFT code (81 atoms): 1,868 s on 16 vCPUs (AMD EPYC 9755).", "r²SCAN+rVV10 single point of a clean slab, with the search for lower states, in the DFT code (80 atoms): 471 s on 16 vCPUs (AMD EPYC).", "r²SCAN+rVV10 states of a free atom in the DFT code (1 atoms): 89 s on 8 vCPUs (AMD EPYC).", "r²SCAN+rVV10 single points for the adatom's vibrations in the DFT code, 2 runs (81 atoms): 1,036 to 1,419 s each on 16 vCPUs (Intel Xeon, Intel Xeon 6975P-C).", "PBEsol relaxation of a bulk metal in the DFT code (1 atoms): 7 s on 8 vCPUs (AMD EPYC).", "PBEsol relaxation of a clean slab, 2 runs (80 atoms): 24 to 257 s each on 16 vCPUs (AMD EPYC).", "PBEsol single point of a clean slab, with the search for lower states, in the DFT code (80 atoms): 230 s on 16 vCPUs (AMD EPYC).", "PBEsol states of a free atom in the DFT code (1 atoms): 28 s on 8 vCPUs (AMD EPYC).", "PBEsol points that settle a minimum, and its search for lower states, in the DFT code (81 atoms): 1,703 s on 16 vCPUs (Intel Xeon 6975P-C).", "PBEsol points that settle a saddle, and its search for lower states, in the DFT code (81 atoms): 1,595 s on 16 vCPUs (Intel Xeon).", "RPBE relaxation of a bulk metal in the DFT code (1 atoms): 7 s on 8 vCPUs (AMD EPYC).", "RPBE relaxation of a clean slab, 2 runs (80 atoms): 29 to 283 s each on 16 vCPUs (AMD EPYC).", "RPBE single point of a clean slab, with the search for lower states, in the DFT code (80 atoms): 244 s on 16 vCPUs (AMD EPYC).", "RPBE states of a free atom in the DFT code (1 atoms): 17 s on 8 vCPUs (AMD EPYC).", "RPBE points that settle a minimum, and its search for lower states, in the DFT code (81 atoms): 559 s on 16 vCPUs (Intel Xeon 6975P-C).", "RPBE points that settle a saddle, and its search for lower states, in the DFT code (81 atoms): 1,040 s on 16 vCPUs (Intel Xeon)."]}